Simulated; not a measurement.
{"material": "amorphous SiO₂/largely crystalline HfO₂ with an oxide layer of 50% Ca and 50% Nb, at 3.6×10¹⁴ cations/cm²", "family": "thinner and thicker dipole layers between amorphous silica and largely crystalline hafnia", "design": {"dopant": "Ca", "codopant": "Nb", "share": 50, "cations": 4}, "added_cations_1e14_per_cm2": {"Ca": 1.81, "Nb": 1.81}, "method": "Learned potentials made this structure. NEP89 quenched the two films, and PET-MAD relaxed them, and then, with every mass set to 25 u, melted the middle of the stack at 5000 K, held it at 3200 K for 4.5 ps, cooled it to 1400 K in 9 ps and then to 100 K, and relaxed it. r²SCAN at 500 eV (PAW, Γ point, dipole correction) then relaxed it for up to 12 steps, towards 0.12 eV/Å. Atoms tagged 0 stayed where the potentials put them, and those tagged 2 moved as one body. The undoped stacks' and crystalline oxides' values were calculated beforehand in the DFT code, with the same PAW files. A threshold shift is the vacuum step of a blank, which is the same stack with a layer of HfO₂, less this stack's. The blank's layer has as many cations as this one. What HSE06 adds to the blank is taken from a blank with eight. No cell was tested for whether bonds still join the silica to the hafnia.", "check_against_measurements": "At this dose the method failed its check. With La, Al and Y, mean shifts from the blank were 0.165 V off, where predicting no shift gives 0.166, though the three came out in the measured order. From the stack with no layer, which wasn't the check's zero, they were 0.05 V off. The measured values were interpolated or scaled from other doses, and the other elements and quantities are unchecked at this one. No measured shift was compared for Ca. No measured shift was compared for Nb.", "limits": "There is no silicon channel, gate metal or fixed charge, and the layer was put at the interface by hand. The potentials have no explicit long-range electrostatics. PET-MAD's energies favour large dipoles more than r²SCAN's do, so it probably exaggerates differences between layers. The slab's free faces can set its gap. The melt's height is fixed by an assumed volume for each oxide, which the added thickness mostly repeats.", "note": "This is one small glass. Its step scatters from glass to glass by 0.6 to 1.2 V, depending on the layer, so only the mean of many is a prediction. A state's shares are as the DFT code divides it among the atoms, and another division would give other shares.", "zero_of_the_shifts": "The blank only adds HfO₂ to HfO₂, which should shift nothing, yet its vacuum step lies 0.21 ± 0.05 V from that of the stack with no layer, for an unknown cause. So the zero of these shifts is unsure by about that much, and those from the blank were mostly more negative than the measured ones.", "threshold_shift_of_all_cells_V": {"mean": -0.224, "standard_error": 0.067, "cells": 128, "mean_from_the_stack_with_no_layer": -0.011}, "r2SCAN": {"vacuum_step_hafnia_less_silica_eV": -0.68, "slab_gap_eV": 3.508, "highest_filled_state_shares": {"O": 0.95, "Si": 0.0, "Hf": 0.05, "Nb": 0.0, "Ca": 0.0}, "lowest_empty_state_shares": {"O": 0.31, "Si": 0.01, "Hf": 0.03, "Nb": 0.63, "Ca": 0.02}, "threshold_shift_V": -1.185, "largest_force_left_eV_per_angstrom": 0.111, "dopants": {"Ca": {"effective_coordination_number": 4.32, "oxygen_bond_angstrom": 2.317, "share_of_its_oxygens_on_Si": 0.0, "share_of_its_oxygens_on_Hf": 0.78}, "Nb": {"effective_coordination_number": 4.05, "oxygen_bond_angstrom": 1.88, "share_of_its_oxygens_on_Si": 0.22, "share_of_its_oxygens_on_Hf": 0.67}}, "Si_O_Si_bridges": 44, "oxygens_on_one_Si": 8, "O_O_bonds": 0}, "structure_from_the_learned_potentials": {"cell_angstrom": [10.5, 10.5, 28.0], "elements": "O Si O O Si Si O O O O O Si O Si O Si O O Si O O O O Si Si O Si O Si O Si O O O Si Si O O Si O O O Si O Si O Si Si Si O O O Si Si O O O Si O O O O O O O Si O O O O O O O O O Hf Hf O O O O O O O O Hf O O O O O O O Hf O O O O O O Hf Hf O O O O Hf O Hf Hf O O O Hf Hf O O O O Hf O O O Hf O Hf O O O Hf Hf Hf O Hf O Hf O Hf Hf Hf Hf O O Hf Nb O Nb O O O O O Ca Ca O", "tags": "10000011001001100010110110111100101010111001000100110000111000100000101021221112222212211222121221111221111112211112122111212222222222111122111111111111111", "positions_angstrom": [[8.402, 9.453, 9.642], [5.124, 1.172, 6.238], [5.323, 3.706, 8.576], [8.865, 1.651, 5.941], [7.66, 2.62, 6.46], [10.136, 1.412, 6.911], [8.204, 1.041, 12.77], [3.985, 0.337, 10.376], [8.237, 4.099, 6.207], [4.528, 6.225, 8.582], [0.208, 8.441, 12.246], [8.641, 9.618, 8.068], [7.549, 8.554, 5.216], [2.94, 3.562, 15.348], [3.074, 2.53, 11.89], [0.167, 6.698, 8.602], [8.772, 8.165, 7.366], [3.753, 8.69, 9.043], [2.931, 10.027, 9.44], [9.89, 0.076, 7.789], [9.794, 4.204, 10.201], [5.163, 1.041, 12.666], [0.75, 8.021, 7.806], [9.716, 7.34, 11.574], [1.11, 9.759, 11.924], [2.434, 0.303, 8.102], [7.278, 8.72, 10.555], [8.171, 7.863, 11.602], [2.327, 3.514, 10.904], [3.296, 4.363, 9.953], [5.025, 7.752, 8.626], [9.002, 6.321, 5.397], [6.152, 1.783, 10.295], [10.246, 2.674, 7.939], [9.48, 1.587, 11.966], [6.013, 2.256, 8.773], [0.225, 0.592, 12.332], [3.163, 4.462, 7.178], [10.287, 2.788, 9.545], [1.386, 4.54, 11.764], [6.373, 9.839, 11.277], [3.552, 1.296, 5.858], [1.809, 5.321, 6.876], [2.036, 2.42, 14.604], [9.44, 5.14, 6.426], [1.423, 5.681, 8.429], [2.34, 0.419, 6.492], [10.274, 4.464, 11.753], [8.935, 7.883, 5.757], [7.305, 10.165, 7.343], [1.622, 9.739, 10.377], [9.79, 3.104, 12.572], [4.047, 4.688, 8.57], [1.264, 8.144, 6.256], [5.156, 1.198, 7.876], [0.493, 4.634, 6.156], [6.256, 7.831, 9.683], [5.386, 0.619, 11.117], [9.387, 1.675, 10.349], [9.471, 5.82, 7.903], [0.996, 1.225, 6.086], [10.416, 8.448, 5.353], [9.707, 5.878, 12.301], [2.024, 6.709, 6.01], [6.22, 2.295, 5.748], [6.49, 9.203, 6.295], [7.465, 2.416, 8.064], [5.609, 8.139, 7.15], [10.258, 7.129, 10.071], [2.268, 9.375, 5.969], [1.336, 2.596, 9.976], [5.518, 10.246, 5.56], [4.425, 5.028, 22.734], [0.264, 5.091, 19.119], [6.91, 10.277, 20.966], [8.385, 3.278, 22.353], [9.391, 6.741, 18.652], [0.582, 0.149, 16.653], [2.992, 4.835, 18.81], [1.66, 3.274, 20.968], [4.428, 8.526, 22.731], [6.907, 3.278, 20.971], [9.632, 3.286, 20.766], [4.428, 1.527, 22.731], [2.434, 7.198, 17.934], [5.795, 5.028, 21.261], [4.385, 10.279, 20.774], [2.307, 5.042, 15.634], [6.149, 1.796, 15.09], [1.66, 6.774, 20.97], [1.985, 1.522, 22.781], [9.68, 1.529, 22.72], [7.618, 7.166, 17.823], [0.546, 5.025, 21.253], [6.606, 5.974, 15.378], [7.239, 8.528, 22.782], [1.984, 5.022, 22.783], [0.489, 1.647, 19.135], [2.703, 9.965, 17.859], [5.788, 1.577, 19.03], [4.66, 5.91, 15.014], [0.55, 8.523, 21.25], [4.381, 6.78, 20.775], [5.66, 5.127, 19.17], [8.669, 2.056, 17.35], [3.283, 2.848, 16.803], [6.764, 5.316, 17.297], [0.069, 6.774, 17.012], [3.207, 1.254, 13.403], [0.55, 1.524, 21.25], [7.24, 1.526, 22.781], [4.55, 7.922, 16.124], [4.251, 3.983, 14.495], [1.798, 1.468, 17.656], [4.418, 3.353, 18.581], [1.985, 8.525, 22.781], [2.411, 9.955, 12.882], [6.909, 6.777, 20.971], [1.662, 10.275, 20.964], [1.526, 5.361, 17.469], [3.974, 7.25, 13.683], [5.141, 8.45, 19.102], [9.678, 5.03, 22.727], [9.738, 3.214, 18.602], [9.68, 8.526, 22.722], [8.386, 6.776, 22.354], [4.38, 3.283, 20.776], [9.633, 6.778, 20.765], [7.238, 5.027, 22.784], [3.13, 3.273, 22.36], [8.386, 10.276, 22.351], [5.797, 1.527, 21.259], [9.636, 10.278, 20.765], [3.132, 10.273, 22.357], [0.09, 8.412, 19.008], [6.788, 1.528, 17.014], [3.306, 1.64, 18.959], [4.185, 6.687, 18.69], [3.132, 6.773, 22.36], [5.798, 8.528, 21.259], [4.503, 10.362, 18.678], [6.012, 9.318, 14.179], [6.046, 3.381, 17.235], [1.156, 8.749, 17.289], [6.806, 0.438, 14.034], [8.028, 0.108, 15.476], [3.593, 8.769, 14.786], [5.843, 10.289, 17.201], [4.68, 5.61, 17.022], [0.666, 3.313, 17.149], [1.898, 8.432, 15.394], [8.486, 4.77, 18.171], [9.882, 1.488, 15.443], [6.815, 8.528, 16.174], [3.776, 0.164, 14.978]]}, "structure_after_r2SCAN": {"cell_angstrom": [10.5, 10.5, 28.0], "elements": "O Si O O Si Si O O O O O Si O Si O Si O O Si O O O O Si Si O Si O Si O Si O O O Si Si O O Si O O O Si O Si O Si Si Si O O O Si Si O O O Si O O O O O O O Si O O O O O O O O O Hf Hf O O O O O O O O Hf O O O O O O O Hf O O O O O O Hf Hf O O O O Hf O Hf Hf O O O Hf Hf O O O O Hf O O O Hf O Hf O O O Hf Hf Hf O Hf O Hf O Hf Hf Hf Hf O O Hf Nb O Nb O O O O O Ca Ca O", "tags": "10000011001001100010110110111100101010111001000100110000111000100000101021221112222212211222121221111221111112211112122111212222222222111122111111111111111", "positions_angstrom": [[8.396, 9.46, 9.639], [5.124, 1.172, 6.238], [5.323, 3.706, 8.576], [8.865, 1.651, 5.941], [7.66, 2.62, 6.46], [10.136, 1.412, 6.911], [8.214, 1.068, 12.788], [3.993, 0.347, 10.386], [8.237, 4.099, 6.207], [4.528, 6.225, 8.582], [0.195, 8.481, 12.231], [8.641, 9.618, 8.068], [7.549, 8.554, 5.216], [3.027, 3.547, 15.461], [3.077, 2.534, 11.914], [0.167, 6.698, 8.602], [8.772, 8.165, 7.366], [3.753, 8.69, 9.043], [2.942, 10.035, 9.448], [9.89, 0.076, 7.789], [9.826, 4.232, 10.193], [5.182, 1.051, 12.689], [0.75, 8.021, 7.806], [9.716, 7.362, 11.571], [1.115, 9.792, 11.924], [2.434, 0.303, 8.102], [7.273, 8.727, 10.553], [8.164, 7.863, 11.596], [2.341, 3.516, 10.915], [3.304, 4.361, 9.953], [5.025, 7.752, 8.626], [9.002, 6.321, 5.397], [6.151, 1.788, 10.295], [10.246, 2.674, 7.939], [9.486, 1.621, 11.981], [6.013, 2.256, 8.773], [0.248, 0.634, 12.32], [3.163, 4.462, 7.178], [10.3, 2.801, 9.551], [1.408, 4.563, 11.756], [6.368, 9.842, 11.274], [3.552, 1.296, 5.858], [1.809, 5.321, 6.876], [2.114, 2.446, 14.67], [9.44, 5.14, 6.426], [1.423, 5.681, 8.429], [2.34, 0.419, 6.492], [10.297, 4.492, 11.748], [8.935, 7.883, 5.757], [7.305, 10.165, 7.343], [1.633, 9.756, 10.381], [9.807, 3.14, 12.566], [4.047, 4.688, 8.57], [1.264, 8.144, 6.256], [5.156, 1.198, 7.876], [0.493, 4.634, 6.156], [6.259, 7.836, 9.675], [5.392, 0.631, 11.138], [9.388, 1.706, 10.36], [9.471, 5.82, 7.903], [0.996, 1.225, 6.086], [10.416, 8.448, 5.353], [9.734, 5.906, 12.304], [2.024, 6.709, 6.01], [6.22, 2.295, 5.748], [6.49, 9.203, 6.295], [7.465, 2.416, 8.064], [5.609, 8.139, 7.15], [10.247, 7.142, 10.063], [2.268, 9.375, 5.969], [1.349, 2.607, 9.978], [5.518, 10.246, 5.56], [4.452, 4.996, 22.863], [0.307, 5.057, 19.236], [6.937, 10.245, 21.096], [8.412, 3.245, 22.482], [9.435, 6.719, 18.771], [0.628, 0.131, 16.786], [3.046, 4.805, 18.901], [1.687, 3.242, 21.097], [4.454, 8.494, 22.86], [6.934, 3.246, 21.1], [9.659, 3.254, 20.895], [4.455, 1.495, 22.86], [2.491, 7.172, 18.021], [5.822, 4.996, 21.39], [4.412, 10.247, 20.903], [2.383, 5.02, 15.768], [6.157, 1.797, 15.183], [1.687, 6.742, 21.099], [2.012, 1.49, 22.91], [9.707, 1.497, 22.849], [7.674, 7.162, 17.917], [0.573, 4.992, 21.382], [6.659, 5.981, 15.48], [7.266, 8.496, 22.911], [2.011, 4.99, 22.912], [0.522, 1.633, 19.258], [2.752, 9.941, 17.984], [5.834, 1.551, 19.141], [4.717, 5.932, 15.11], [0.576, 8.491, 21.379], [4.408, 6.747, 20.904], [5.692, 5.096, 19.285], [8.68, 2.046, 17.48], [3.336, 2.819, 16.917], [6.808, 5.325, 17.413], [0.112, 6.74, 17.128], [3.226, 1.256, 13.444], [0.577, 1.491, 21.379], [7.267, 1.494, 22.91], [4.584, 7.966, 16.143], [4.345, 3.987, 14.629], [1.844, 1.44, 17.801], [4.471, 3.314, 18.714], [2.012, 8.493, 22.91], [2.408, 9.964, 12.896], [6.936, 6.745, 21.1], [1.689, 10.242, 21.094], [1.565, 5.334, 17.586], [4.0, 7.234, 13.735], [5.176, 8.42, 19.218], [9.705, 4.997, 22.856], [9.769, 3.193, 18.726], [9.707, 8.494, 22.851], [8.413, 6.743, 22.483], [4.407, 3.25, 20.905], [9.66, 6.746, 20.894], [7.265, 4.995, 22.913], [3.157, 3.241, 22.489], [8.413, 10.243, 22.48], [5.824, 1.494, 21.388], [9.663, 10.246, 20.894], [3.159, 10.241, 22.486], [0.143, 8.378, 19.121], [6.802, 1.524, 17.11], [3.352, 1.608, 19.092], [4.213, 6.657, 18.835], [3.159, 6.741, 22.489], [5.825, 8.495, 21.388], [4.553, 10.328, 18.798], [6.05, 9.349, 14.22], [6.076, 3.379, 17.355], [1.214, 8.719, 17.398], [6.835, 0.471, 14.1], [8.068, 0.14, 15.525], [3.595, 8.762, 14.811], [5.874, 10.272, 17.297], [4.762, 5.7, 17.131], [0.685, 3.272, 17.255], [1.918, 8.428, 15.484], [8.524, 4.756, 18.296], [9.937, 1.506, 15.612], [6.854, 8.522, 16.24], [3.791, 0.164, 15.0]]}, "run_times": ["melt and quench of 2 cells with the learned potential PET-MAD, 64 runs (155 atoms): 2,238 to 5,243 s each on 4 vCPUs (AMD EPYC, Intel Xeon).", "r²SCAN relaxation, 128 runs (155 atoms): 98 to 640 s each on 16 vCPUs (AMD EPYC, Intel Xeon).", "HSE06 single point, 4 runs (155 atoms): 400 to 647 s each on 16 vCPUs (AMD EPYC)."]}